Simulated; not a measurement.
{"formula": "BaAg9In4", "space_group": "I4/mcm", "property": "relaxed structure and formation energy", "method": {"name": "r²SCAN", "program": "dft", "known_error": "On alloys and other crystals with few anions or none in our tests, it missed measured formation enthalpies by 0.05 eV per atom and volumes by 1.5% on average. Its competing phases and elements may have used any of our builds. Put on one zero, their energies agreed within 0.13 meV per atom in nine of ten, but about one magnetic run in fifty ended in another state."}, "notes": ["A learned potential took the relaxation's first steps, and DFT finished it. No distortion of lower symmetry was looked for, except any that an order of spins or orbitals brings, so the crystal may be unstable against one.", "The hull is built from a list of measured and predicted phases of these elements, in the same method. Most of those were relaxed by a learned potential and then loosely by DFT, which in a few left the potential's cell as it was.", "In our tests the cohesive energies of 22 transition metals missed by 0.4 eV per atom on average, and a compound carries its elements' errors in proportion.", "The states at the Fermi level are averaged over about 0.1 eV.", "A label such as Ag1 counts that element's sites, in the structure's order.", "The formation energy is relative to bcc Ba, fcc Ag and tetragonal In.", "Our list of phases has no other structure of this formula, so none was compared."], "values": {"formation_energy_eV_per_atom": -0.179, "energy_above_hull_meV_per_atom": 7, "cohesive_energy_eV_per_atom": 2.86, "band_gap_eV": 0.0, "states_at_fermi_level_per_eV_per_atom": 0.45, "unenhanced_sommerfeld_coefficient_mJ_per_K2_per_mol_of_atoms": 1.05, "density_g_per_cm3": 8.67, "volume_Å3_per_atom": 21.44, "magnetic_order": "none", "dimensions_of_bonding": 3, "is_polar": false, "nearest_neighbours_Å": {"Ag–In": 2.8, "Ag–Ag": 2.81, "Ba–In": 3.87}, "neighbours": {"Ba": "8 In at 3.87 Å and 16 Ag (8 at 3.90 and 8 at 3.93 Å)", "Ag1": "8 Ag (4 at 2.85 and 4 at 2.88 Å) and 4 In at 2.93 Å [icosahedron]", "Ag2": "6 Ag at 2.81 to 3.17 Å, 4 In (2 at 2.94 and 2 at 3.00 Å) and 2 Ba at 3.93 Å", "Ag3": "4 In (1 at 2.80, 1 at 2.84 and 2 at 2.99 Å), 6 Ag at 2.88 to 3.09 Å and 2 Ba at 3.90 Å", "In": "9 Ag at 2.80 to 3.00 Å, 1 In at 3.27 Å and 2 Ba at 3.87 Å"}, "lowest_mixture_of_other_formulas": [{"formula": "Ag7In", "space_group": "Fm-3m", "share_of_atoms": 0.571, "formation_energy_eV_per_atom": -0.032, "structure_is_from": "Alexandria"}, {"formula": "BaAgIn3", "space_group": "I4mm", "share_of_atoms": 0.357, "formation_energy_eV_per_atom": -0.47, "structure_is_from": "OQMD"}, {"formula": "Ag", "share_of_atoms": 0.071}], "energy_above_that_mixture_meV_per_atom": 7}, "structure": {"cell": {"a": 9.416, "c": 13.539}, "sites": [["Ba", "4a", 0, 0, 0.25], ["Ag", "4d", 0, 0.5, 0], ["Ag", "16k", 0.0594, 0.2028, 0], ["Ag", "16l", 0.1159, 0.6159, 0.3203], ["In", "16l", 0.1823, 0.6823, 0.1207]], "relaxed_in": "r²SCAN", "before_relaxation": {"source": "a calculated one from the Alexandria database", "space_group": "I4/mcm", "cell": {"a": 9.524, "c": 13.697}, "sites": [["Ba", "4a", 0, 0, 0.25], ["Ag", "4d", 0, 0.5, 0], ["Ag", "16k", 0.0598, 0.2024, 0], ["Ag", "16l", 0.1162, 0.6162, 0.3202], ["In", "16l", 0.1821, 0.6821, 0.1208]]}}, "notes_on_the_results": {"notes": ["The relaxed crystal is itself among the listed phases, one from Alexandria.", "No lower state came from starting with parallel spins."]}, "run_times": {"relaxation_and_ground_state": ["The learned potential PET-MAD, first guess at the structure, which DFT may not use (28 atoms): 11 s on 4 vCPUs (AMD EPYC).", "r²SCAN single point, 2 runs (28 atoms): 55 s (16 k-points, spin-polarised) and 56 s (75 k-points, light settings) on 4 vCPUs (Intel Xeon).", "r²SCAN single point, 3 runs (28 atoms): from 18 s (75 k-points, spin-polarised, light settings) to 32 s (144 k-points) on 16 vCPUs (Intel Xeon), summing to 71 s.", "r²SCAN relaxation, 2 runs (28 atoms, 5 steps): 26 s (75 k-points) and 62 s (144 k-points) on 16 vCPUs (Intel Xeon).", "r²SCAN single point with band energies (28 atoms, 75 k-points, bands at 59 k-points): 44 s on 16 vCPUs (Intel Xeon).", "Together these used 62 vCPU-minutes."]}}